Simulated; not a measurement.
{"formula": "SrCa3Pd2", "space_group": "C2/m", "property": "plasma frequency and Fermi velocity", "method": {"name": "r²SCAN+rVV10", "program": "The DFT code and BoltzTraP2 26.3.1", "known_error": "In our tests on 28 metals, its plasma frequencies missed the measured ones by 13% in the median and were mostly too high, most of all in the magnets Fe and FeSn, at 1.7 and 2.6 times the measured."}, "notes": ["BoltzTraP2 interpolated the bands from 3289 irreducible k-points. The sums over the Fermi surface are at 300 K, without spin–orbit coupling. The plasma frequency is Drude's, unscreened. All electrons are taken to have one mean free path λ, which isn't calculated. Correlations that make electrons heavier are left out."], "structure": {"cell": {"a": 17.139, "b": 4.345, "c": 12.169, "beta": 123.11}, "sites": [["Sr", "4i", 0.1519, 0, 0.2418], ["Ca", "4i", 0.1628, 0, 0.7523], ["Ca", "4i", 0.4046, 0, 0.0609], ["Ca", "4i", 0.4052, 0, 0.5474], ["Pd", "4i", 0.2298, 0, 0.0544], ["Pd", "4i", 0.2295, 0, 0.5554]], "relaxed_in": "r²SCAN+rVV10", "starting_structure": "a calculated one from the Alexandria database"}, "values": {"plasma_frequency_eV": 2.82, "rms_fermi_velocity_1e5_m_per_s": 4.51, "resistivity_times_mean_free_path_1e-16_ohm_m2": 29.8, "lowest_plasma_frequency_eV": 2.67, "highest_plasma_frequency_eV": 3.08, "resistivity_times_mean_free_path_along_best_axis_1e-16_ohm_m2": 26.5, "resistivity_times_mean_free_path_along_worst_axis_1e-16_ohm_m2": 32.4}, "ground_state": {"method": "r²SCAN+rVV10", "program": "dft", "energy_above_hull_meV_per_atom": 41, "magnetic_order": "none"}, "notes_on_the_results": {"notes": ["The plasma frequency is 3.08 eV at 16° from the normal to the ab plane, 2.68 along b and 2.67 at 16° from a, with a root mean square of 2.82. On their own k-mesh, these sums have 0.47 states per eV and atom at the Fermi level.", "The resistivity times λ is 26.5 × 10⁻¹⁶ Ω m² at 5° from the normal to the ab plane, 31.4 along b and 32.4 at 5° from a, with a harmonic mean of 29.8."]}, "run_times": {"this_property": ["r²SCAN+rVV10 single point with band energies, 11 runs (12 atoms, 135 k-points): from 13 s (bands at 64 k-points) to 60 s (bands at 1,097 k-points) on 16 vCPUs, summing to 7.2 min.", "BoltzTraP2, band interpolation and Boltzmann transport, 4 runs (12 atoms): from 2 s (6 bands, 64 irreducible k-points) to 8 s (7 bands, 1,130 irreducible k-points) on 4 vCPUs (AMD EPYC), summing to 16 s.", "BoltzTraP2, band interpolation and Boltzmann transport (12 atoms, 7 bands, 3,289 irreducible k-points): 25 s on 32 vCPUs (Intel Xeon).", "Together these used 2.1 vCPU-hours."]}}